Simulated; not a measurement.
{"material": "amorphous Ga₇₀Ge₃₀ oxide", "nominal_atomic_percent": {"Ga": 26.42, "Ge": 11.32, "O": 62.26}, "how_its_cells_were_made": "The learned potential PET-MAD-S 1.6 cooled 6 melts of about 98 atoms (starting temperature 3000 to 3800 K) at 66 to 83 K/ps, with its pressure corrected to DFT's, to 45% of their starting temperature, and then to 300 K in a few ps. VASP, in r²SCAN+rVV10 without spin, then relaxed each glass's atoms and volume at 0 K. Springs kept the hot anions from pairing. So fast a quench leaves more disorder than a real glass has, and the composition may really crystallise or unmix.", "cell": "Number 4 of 6. One cell's values scatter about the glass's.", "atoms_in_the_cell": {"Ga": 26, "Ge": 11, "O": 61}, "structure": {"method": "A learned potential's quench, last relaxed in r²SCAN+rVV10 by our DFT code.", "cubic_cell_side_angstrom": 10.632, "positions_angstrom": {"Ga": [[6.05, 7.54, 1.58], [8.75, 10.59, 3.2], [3.76, 8.9, 4.33], [6.03, 10.56, 2.78], [9.01, 6.16, 10.35], [10.0, 10.25, 8.12], [7.81, 9.81, 0.11], [0.02, 7.13, 7.4], [2.09, 5.7, 3.47], [6.31, 2.94, 5.99], [3.54, 4.77, 8.56], [5.18, 8.93, 8.2], [1.62, 2.01, 7.64], [6.39, 6.18, 9.4], [9.2, 1.46, 6.09], [6.34, 6.24, 6.46], [2.41, 9.47, 7.28], [9.35, 7.88, 2.46], [0.15, 4.3, 5.49], [3.28, 0.57, 2.6], [0.11, 8.37, 10.3], [2.03, 2.53, 0.39], [7.67, 2.69, 3.5], [3.82, 5.32, 0.55], [8.69, 4.4, 7.55], [2.33, 10.47, 9.94]], "Ge": [[5.1, 2.2, 0.35], [9.98, 3.48, 1.61], [6.91, 0.48, 8.29], [4.42, 1.57, 7.77], [3.19, 6.9, 6.24], [6.89, 8.03, 4.26], [3.04, 2.8, 4.89], [8.19, 2.65, 10.31], [5.14, 4.96, 3.61], [0.15, 9.36, 5.12], [2.89, 7.99, 1.37]], "O": [[2.86, 9.16, 2.67], [4.49, 2.44, 5.85], [9.9, 0.25, 4.64], [4.53, 10.58, 3.94], [1.68, 3.21, 5.99], [1.86, 9.6, 5.42], [5.65, 7.12, 7.97], [9.45, 3.28, 6.13], [5.06, 5.01, 9.69], [8.78, 2.98, 8.71], [6.18, 2.21, 7.79], [3.44, 4.34, 3.92], [5.19, 5.56, 1.99], [6.45, 9.41, 1.33], [7.01, 4.55, 6.63], [9.41, 9.56, 9.78], [8.37, 0.28, 7.34], [4.95, 1.18, 1.78], [9.25, 3.48, 3.19], [5.44, 10.61, 7.32], [7.22, 6.98, 0.19], [3.74, 3.32, 0.71], [2.81, 7.05, 4.53], [9.01, 4.47, 0.48], [0.51, 5.17, 4.0], [6.13, 3.57, 3.96], [6.6, 3.12, 0.4], [8.05, 5.69, 8.77], [10.1, 8.81, 6.69], [2.38, 0.75, 0.98], [4.4, 7.55, 0.57], [4.09, 8.46, 6.25], [2.47, 6.32, 1.81], [6.75, 9.45, 9.1], [0.11, 1.05, 7.1], [7.56, 1.84, 5.18], [1.07, 9.69, 8.67], [2.47, 5.3, 9.9], [7.41, 7.59, 5.84], [9.14, 9.6, 1.74], [4.6, 1.18, 9.62], [7.52, 0.95, 9.96], [5.32, 8.13, 3.4], [7.68, 7.18, 2.9], [10.16, 5.5, 6.82], [1.5, 1.65, 9.49], [9.45, 2.01, 0.77], [3.51, 9.32, 8.87], [7.32, 9.73, 4.07], [1.85, 7.47, 7.22], [7.51, 1.16, 2.54], [2.91, 0.72, 7.2], [1.77, 8.8, 0.31], [3.77, 5.4, 6.84], [10.05, 7.14, 0.98], [1.07, 3.6, 1.51], [5.44, 6.1, 4.86], [10.42, 8.18, 3.92], [2.41, 1.76, 3.69], [3.32, 3.0, 8.13], [10.34, 6.99, 9.17]]}}, "density": {"method": "The volume that VASP's r²SCAN+rVV10 gave after the learned potential's quench.", "known_error": "It was 4% from the measured density (root mean square) in 45 oxide glasses and dense films.", "g_per_cm3": 4.96}, "thermal_conductivity": {"method": "Calculated by the harmonic theory of Allen and Feldman, in r²SCAN+rVV10 without spin, by our plane-wave PAW DFT code. That relaxed the cell's atoms again at its volume, to 0.003 eV/Å, and found its force constants by perturbation theory, at 500 eV and Γ. They were interpolated to 4×4×4 wavevectors, with the long-ranged forces of the Born charges. A mode's diffusivity sums its couplings to the others by the heat flux, and we gave that sum's delta function a Gaussian's standard deviation of 1.2 meV, which is four spacings of the lower half of the modes. The modes have Bose–Einstein statistics, and the structure is frozen at every temperature. Anharmonicity, the long free paths of sound waves, any electrons' heat and a film's interfaces are left out.", "known_error": "It usually reads low, and it failed its check on films. For about 55 bulk oxide glasses at room temperature, it gave a median 0.8 of the measured value, and 0.65 to 1.1 for eight in ten. About a quarter of those were measured as diffusivities, which we multiplied by our own heat capacities. For 19 oxide and nitride films the median was 0.8 too, but that range was 0.5 to 1.6, and it predicted the changes between one laboratory's films no better than assuming none. In–Zn and In–Ga–Zn oxides read 0.45 to 0.75, and no oxide of Hf or Zr could be checked. Other temperatures are nearly unchecked, and the cold values can be much lower still, as Si₃N₄'s was at 100 K.", "at_300_k_w_per_m_k": 0.752, "along_x_y_and_z_at_300_k_w_per_m_k": [0.736, 0.728, 0.793], "by_temperature_w_per_m_k": {"100 K": 0.411, "150 K": 0.549, "200 K": 0.641, "250 K": 0.706, "300 K": 0.752, "400 K": 0.811, "500 K": 0.844, "600 K": 0.865}}, "dielectric_response": {"method": "Perturbation theory in r²SCAN+rVV10 by our DFT code, on a shifted 2×2×2 mesh, with the ions' part from the harmonic modes at Γ. One soft mode can dominate that part in a cell.", "known_error": "These weren't themselves checked against measurements. In 356 oxide cells both constants were a median 2% above those of a method in VASP, whose static constant erred by about 25% against measured oxides. That one was 1.6 to 1.8 times too high for five of nine films with much La or Zr, and only 0.4 to 0.6 of the four highest measured constants, those of Nb₂O₅, SrTa₂O₆, LaLuO₃ and a bismuth borate.", "electronic_dielectric_constant": 3.4, "static_dielectric_constant": 11.7, "mean_born_charges_e": {"Ga": 2.99, "Ge": 3.38, "O": -1.88}}, "run_times": ["r²SCAN+rVV10 relaxation, perturbation theory with a field and Allen–Feldman sums in our DFT code (98 atoms): 521 s on 16 vCPUs (AMD EPYC)."]}